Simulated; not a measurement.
{"formula": "Ce2NpHfN6", "space_group": "P2_1/c", "property": "Mössbauer parameters", "of": {"nucleus": "237Np"}, "method": {"name": "r²SCAN", "program": "dft", "known_error": "In our tests its isomer shifts missed 6 measured ones by 6 mm/s on average, of a range of 92."}, "notes": ["The parameters are for atoms at rest. They are calculated with harder PAW data than usual. Velocities are for the γ ray of 59.54 keV. The coupling is eQVzz, for the ground level's tabulated quadrupole moment Q of +3886 mb (Stone, IAEA, INDC(NDS)-0833, 2021).", "The isomer shift is against NpAl₂, from the density at the nucleus by a straight line that is fitted to the measured shifts of 6 sites. So few sites, of which only one is in a metal, make the known error itself unsure. The one of Np(VI) was missed by 16 mm/s when it was left out of the fit. We haven't compared this nucleus's calculated couplings with measured ones.", "Spin–orbit coupling is left out, which can move the gradients at and beside Ce, Np and Hf. In our tests it moved some heavy elements' by next to nothing, and Bi's in Bi₂Se₃ by over half.", "The gradients are those of the magnetic state, whose order, uneven filling of the orbitals or slight distortion can give a site a gradient or an asymmetry that the structure's symmetry forbids.", "The remaining notes are on the crystal's structure and ground state.", "A partly filled 5f shell has several states in r²SCAN, and a calculation can end in one that is up to 0.1 eV per atom above the lowest, with another gap and another ranking of the magnetic orders.", "The ground state's moments on neptunium are the spins alone, without the orbital moments that spin–orbit coupling brings. The real moments on neptunium, and their order, may be quite different, or they may vanish.", "r²SCAN puts the filled 5f levels of neptunium too high and the empty ones too low, so the real gap may be much wider than r²SCAN's.", "With spin–orbit coupling a gap in r²SCAN is usually too narrow, so it needn't be nearer the real one than the gap without.", "r²SCAN can choose the wrong magnetic order, or give one to a crystal that really has none."], "caution": "The crystal's structure or ground state is in some doubt; see the notes after the results.", "values": {"sites": {"Np": {"isomer_shift_mm_per_s": -57, "quadrupole_coupling_mm_per_s": null}}}, "structure": {"cell": {"a": 5.714, "b": 5.821, "c": 10.02, "beta": 124.51}, "sites": [["Ce", "4e", 0.2388, 0.0435, 0.7474], ["Np", "2a", 0, 0, 0], ["Hf", "2d", 0.5, 0, 0.5], ["N", "4e", 0.1308, 0.1974, 0.4362], ["N", "4e", 0.2375, 0.6901, 0.439], ["N", "4e", 0.3718, 0.0435, 0.2505]], "relaxed_in": "r²SCAN", "starting_structure": "a calculated one from the Alexandria database"}, "ground_state": {"method": "r²SCAN", "program": "dft", "energy_above_hull_meV_per_atom": 22, "magnetic_order": "antiferromagnetic"}, "notes_on_the_results": {"notes": ["At Np the calculation gives a quadrupole coupling eQVzz of +37.55 mm/s, from Vzz = +19.2 at 32° to its shortest bond (to N) and η = 0.22, with Vzz in 10²¹ V/m².", "No quadrupole coupling is given as a value, since the f shell may be partly filled, and this calculation can't be relied on for which of its orbitals are filled.", "No hyperfine field is given, since at Np it usually comes mostly from the 5f electrons' orbital moment, which needs spin–orbit coupling.", "The remaining notes are on the crystal's structure and ground state.", "The ground state's band edges weren't searched for again with spin–orbit coupling, so its gap with that may be too wide."]}, "run_times": {"this_property": ["r²SCAN single point with electric field gradients (40 atoms, 80 k-points, spin-polarised, 800 eV cutoff): 16 min on 16 vCPUs (Intel Xeon)."]}}